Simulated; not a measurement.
{"formula": "TiAgB", "space_group": "P-3m1", "property": "electric field gradients and quadrupole couplings", "method": {"name": "r²SCAN", "program": "dft", "known_error": "In our tests on 74 crystals, 83 quadrupole couplings of various elements lay typically 10% from the measured ones, and within 25% four times in five, though small ones can be far off."}, "notes": ["The gradients are for atoms at rest. Vzz is the tensor's principal value of largest size. A coupling is the size of eQVzz/h, for the isotope's tabulated quadrupole moment Q (Stone, IAEA, INDC(NDS)-0833, 2021)."], "caution": "Some of these results are doubtful; see the notes after them.", "values": {"sites": {"Ti": {"Vzz_1e21_V_per_m2": 2.69, "asymmetry": 0.0, "isotope": "49Ti", "quadrupole_coupling_size_MHz": 16.1, "highest_NQR_line_MHz": 3.45}, "Ag": {"Vzz_1e21_V_per_m2": 0.78, "asymmetry": 0.0}, "B": {"Vzz_1e21_V_per_m2": 0.03}}}, "structure": {"cell": {"a": 3.009, "c": 10.048}, "sites": [["Ti", "2c", 0, 0, 0.1546], ["Ag", "2d", "1/3", "2/3", 0.3831], ["B", "2d", "1/3", "2/3", 0.9989]], "relaxed_in": "r²SCAN", "starting_structure": "a calculated one from the Alexandria database"}, "ground_state": {"method": "r²SCAN", "program": "dft", "energy_above_hull_meV_per_atom": 77, "magnetic_order": "none"}, "notes_on_the_results": {"notes": ["By Löwdin's projections, B's p orbital along the axis of Vzz holds 0.99 electrons, and the two across it 0.87 each on average. These counts move charge from anions to cations, so they compare only between sites with like neighbours, and to about 0.03 electron. In our tests an imbalance of under 0.2 electron followed the gradient poorly.", "At Ti and Ag, a coarser mesh of k-points may change the gradient by up to a quarter, or by 0.04 × 10²¹ V/m² where it is small.", "At B the asymmetry comes out as 0.00, with Vzz along c, and 11B's coupling and highest NQR line as 0.034 and 0.017 MHz. Only Vzz is given as a value, and it shows only that the gradient is near zero, since in a metal so small a one may be mostly the k-mesh's noise."]}, "run_times": {"this_property": ["r²SCAN single point with electric field gradients (6 atoms, 5,832 k-points): 7 s on 16 vCPUs (AMD EPYC).", "r²SCAN single point with electric field gradients (6 atoms, 3,024 k-points): 22 s on 4 vCPUs (Intel Xeon).", "r²SCAN single point (6 atoms, 1,280 k-points): 19 s on 4 vCPUs (Intel Xeon).", "Together these used 4.6 vCPU-minutes."]}}